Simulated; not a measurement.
{"formula": "Zr3Ni2CuAl3", "space_group": "P-62m", "property": "Bader charges", "method": {"name": "r²SCAN, with Bader's analysis of the density", "program": "our DFT code", "known_error": "In our tests on over 100 crystals, our DFT code's and VASP's mean charges of an element differed by 0.01 e in the median, and by about 0.3 e at most, in perchlorates, where our DFT code's match a calculation with all the electrons."}, "notes": ["A Bader charge is not an oxidation state: in a salt it's usually smaller, and in an alloy it also counts how the atoms share the space.", "Our own script averages the atoms' charges, and gives any maximum of the density on a bond between two like atoms of a non-metal or metalloid to those atoms.", "Electrons between the atoms, as in an electride, count as an atom's unless the density has a maximum there."], "values": {"mean_charges_e": {"Zr": 1.48, "Ni": -2.03, "Cu": -2.74, "Al": 0.78}, "mean_basin_volumes_Å3": {"Zr": 14.6, "Ni": 20.9, "Cu": 23.6, "Al": 11.9}}, "structure": {"cell": {"a": 6.831, "c": 3.582}, "sites": [["Zr", "3f", 0.4117, 0, 0], ["Ni", "2d", "1/3", "2/3", 0.5], ["Cu", "1a", 0, 0, 0], ["Al", "3g", 0.7501, 0, 0.5]], "relaxed_in": "r²SCAN", "starting_structure": "a calculated one from the Open Quantum Materials Database"}, "ground_state": {"method": "r²SCAN", "program": "our DFT code", "energy_above_hull_meV_per_atom": 36, "magnetic_order": "none"}, "run_times": {"this_property": ["Our DFT code, r²SCAN single point with Bader charges (9 atoms, 896 k-points): 49 s on 4 vCPUs (AMD EPYC)."]}}